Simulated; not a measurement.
{"formula": "La5Pt2Si2", "space_group": "Cmce", "property": "Bader charges", "method": {"name": "r²SCAN, with Bader's analysis of the density", "program": "our DFT code", "known_error": "In our tests on over 100 crystals, our DFT code's and VASP's mean charges of an element differed by 0.01 e in the median, and by about 0.3 e at most, in perchlorates, where our DFT code's match a calculation with all the electrons."}, "notes": ["Sites are numbered by element in the order of the structure's list, and are given only where an element's atoms differ by 0.05 e or more.", "A Bader charge is not an oxidation state: in a salt it's usually smaller, and in an alloy it also counts how the atoms share the space.", "Our own script averages the atoms' charges, and gives any maximum of the density on a bond between two like atoms of a non-metal or metalloid to those atoms.", "Electrons between the atoms, as in an electride, count as an atom's unless the density has a maximum there.", "The values leave out spin–orbit coupling."], "caution": "The crystal's structure or ground state is in some doubt; see the notes after the results.", "structure": {"cell": {"a": 15.563, "b": 7.909, "c": 7.979}, "sites": [["La", "4a", 0, 0, 0], ["La", "16g", 0.1426, 0.1749, 0.3344], ["Pt", "8d", 0.1964, 0, 0], ["Si", "8f", 0, 0.111, 0.6106]], "relaxed_in": "r²SCAN", "starting_structure": "a calculated one from the Alexandria database"}, "values": {"mean_charges_e": {"La": 1.37, "Pt": -1.85, "Si": -1.56}, "charges_of_unlike_sites_e": {"La1": 1.31, "La2": 1.38}, "mean_basin_volumes_Å3": {"La": 23.7, "Pt": 34.1, "Si": 29.5}}, "ground_state": {"method": "r²SCAN", "program": "our DFT code", "energy_above_hull_meV_per_atom": 48, "magnetic_order": "ferromagnetic"}, "notes_on_the_results": {"notes": ["The remaining notes are on the crystal's structure and ground state.", "DFT often gives a metal weak moments that the real one lacks, so this one's may not be real."]}, "run_times": {"this_property": ["Our DFT code, r²SCAN single point with Bader charges (18 atoms, 200 k-points, spin-polarised): 78 s on 16 vCPUs (AMD EPYC)."]}}